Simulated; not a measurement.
{"formula": "Ba2SrIr", "space_group": "Cmmm", "property": "one free layer's structure and bands, and the energy to peel it off the crystal", "method": {"name": "r²SCAN+rVV10", "program": "dft", "known_error": "In our tests its exfoliation energies lay within the wide scatter of measurements for three crystals and 35% under the one measurement for a fourth, and of gapless layers only graphene has been compared, whose work function it put 0.3 eV too low."}, "notes": ["The layer's values leave out spin–orbit coupling.", "The layer was relaxed with about 14 Å of vacuum between its images, keeping its symmetry, and wasn't tested for distortions or unstable vibrations. Its cell is converged to about 0.3% by its stress, with any steps made between relaxations in fixed cells.", "The space group and the ground state are the bulk crystal's, as are the sizes of the errors in the later notes, though their warnings about the method hold for the layer too."], "caution": "Some of these results are doubtful; see the notes after them.", "structure": {"free_layer": {"layer_group_in_its_standard_setting": "pmmm", "cell": {"a": 4.465, "b": 5.946, "gamma": 90.0}, "columns": ["element", "x", "y", "height_Å"], "atoms": [["Ba", 0.0, 0.0, -2.0], ["Ba", 0.0, 0.0, 2.0], ["Sr", 0.5, 0.5, 0.0], ["Ir", 0.5, 0.0, 0.0]], "relaxed_in": "r²SCAN+rVV10"}, "bulk_crystal": {"cell": {"a": 6.067, "b": 14.017, "c": 4.399}, "sites": [["Ba", "4i", 0, 0.1432, 0], ["Sr", "2c", 0.5, 0, 0.5], ["Ir", "2d", 0, 0, 0.5]], "relaxed_in": "r²SCAN+rVV10", "starting_structure": "a calculated one from the Alexandria database"}}, "values": {"exfoliation_energy_meV_per_Å2": 24.2, "exfoliation_energy_meV_per_atom": 161, "exfoliation_energy_from_a_better_stacking_meV_per_Å2": 29.9, "layer_band_gap_eV": 0.0, "layer_states_at_fermi_level_per_eV_per_atom": 0.32, "layer_work_function_eV": 2.22, "layer_magnetic_order": "none", "layer_thickness_between_outermost_nuclei_Å": 4.0, "layer_strain_when_freed_percent": {"least": -2.0, "greatest": 1.5}, "layer_spacing_in_the_crystal_Å": 7.01, "shortest_contact_between_layers_Å": 4.26}, "ground_state": {"method": "r²SCAN+rVV10", "program": "dft", "energy_above_hull_meV_per_atom": 71, "magnetic_order": "none"}, "notes_on_the_results": {"notes": ["Those differ slightly, which adds to the error of any difference between the runs, and can by itself fail a check.", "By an estimate from runs of rigid layers, the crystal would gain 5.7 meV/Å² by sliding its layers to another stacking.", "The shortest contact between the crystal's layers is Ba–Ba, which may be partly a chemical bond, unlike those in the van der Waals crystals of our tests.", "The remaining notes are on the crystal's structure and ground state.", "Another structure of this formula, one from Alexandria in space group Immm, lies 41 meV per atom below the crystal."]}, "run_times": {"this_property": ["r²SCAN+rVV10 single point, 27 runs (4 atoms, 1,170 k-points): 9 to 70 s each on 16 vCPUs, summing to 14 min.", "r²SCAN+rVV10 single point, 4 runs (4 atoms, cell with vacuum): from 41 s (130 k-points) to 2.2 min (117 k-points, spin-polarised) on 4 vCPUs (Intel Xeon), summing to 5.9 min.", "r²SCAN+rVV10 relaxation in a fixed cell, 4 runs (4 atoms, 117 k-points, cell with vacuum): from 17 s to 35 s (both of those: 3 steps) on 16 vCPUs, summing to 1.8 min.", "r²SCAN+rVV10 single point with band energies (4 atoms, 130 k-points, bands at 120 k-points, cell with vacuum): 9 s on 16 vCPUs (AMD EPYC).", "Together these used 4.6 vCPU-hours."]}}